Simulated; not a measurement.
{"formula": "Tl3Mg2Cl7", "space_group": "Cmmm", "property": "orbital make-up of the electronic states", "method": {"name": "r²SCAN+rVV10, with Löwdin's projections of the states", "program": "our DFT code", "known_error": "In our tests on 61 crystals, our DFT code and VASP agreed within 0.05 eV on a centre and 1 point on a share nine times in ten, but another choice of orbitals often changes a share by 10 to 60% of itself, and typically moves a centre by 0.1 eV, or by 0.3 for an early metal's d and 0.7 for a metal's p."}, "notes": ["Our DFT code projects the states on free atoms' orbitals, made orthogonal by Löwdin's method, and our own script averages over energy, so counts and shares are approximate.", "A shell's centre is the mean energy of the middle 80% of its filled states, over all its element's atoms, and its marks are the means around their 10% and 90% points. Its count includes its share of the bonds, so a formally empty shell has one too.", "Energies are from the valence-band top, and states are counted down to −17 eV. A shell may have gaps between its marks, so its centre is a mean and needn't be a level. Weight in a distant band can pull a mark far out, and the centre too.", "The shares of the highest filled and the lowest empty state are means over any states that are degenerate with them. Those within 0.3 eV can differ, since a flatter band nearby can outweigh that state.", "The rest of the states lies in shells that aren't named, such as most elements' outer s, or in no orbital, as between the atoms. Most metals' empty p shells aren't projected on, so their neighbours' counts and shares take in part of that weight.", "These states are calculated without spin–orbit coupling, which would split Tl 6p.", "The remaining notes are on the crystal's structure and ground state.", "Without spin–orbit coupling, the gap in r²SCAN+rVV10 of a halide of Tl or Pb is typically about 10% too narrow.", "With spin–orbit coupling a gap in r²SCAN+rVV10 is usually too narrow, so it needn't be nearer the real one than the gap without."], "caution": "The crystal's structure or ground state is in some doubt; see the notes after the results.", "structure": {"cell": {"a": 4.981, "b": 24.718, "c": 4.858}, "sites": [["Tl", "2a", 0, 0, 0], ["Tl", "4i", 0, 0.1903, 0], ["Mg", "4j", 0, 0.3979, 0.5], ["Cl", "2c", 0.5, 0, 0.5], ["Cl", "4i", 0, 0.4011, 0], ["Cl", "4j", 0, 0.0985, 0.5], ["Cl", "4j", 0, 0.3001, 0.5]], "relaxed_in": "r²SCAN+rVV10", "starting_structure": "a calculated one from the Alexandria database"}, "values": {"filled_shells": {"Tl 6s": {"electrons_per_atom": 1.9, "centre_eV": -2.97, "lower_mark_eV": -4.4, "upper_mark_eV": -0.6}, "Tl 6p": {"electrons_per_atom": 0.7, "centre_eV": null, "lower_mark_eV": null, "upper_mark_eV": -1.1}, "Cl 3p": {"electrons_per_atom": 5.6, "centre_eV": -1.69, "lower_mark_eV": -3.7, "upper_mark_eV": -0.5}}, "shares_within_0.3_eV_of_the_valence_band_top_percent": {"Cl 3p": 87, "Tl 6s": 11, "Tl 6p": 1, "the rest": 1}, "shares_within_0.3_eV_of_the_conduction_band_bottom_percent": {"Tl 6p": 81, "Cl 3p": 7, "Tl 6s": 2, "the rest": 10}, "shares_of_the_highest_filled_state_percent": {"Cl 3p": 75, "Tl 6s": 24, "the rest": 1}, "shares_of_the_lowest_empty_state_percent": {"Tl 6p": 83, "Cl 3p": 4, "Tl 6s": 2, "the rest": 11}}, "ground_state": {"method": "r²SCAN+rVV10", "program": "our DFT code", "energy_above_hull_meV_per_atom": 21, "magnetic_order": "none"}, "notes_on_the_results": {"notes": ["Part of Tl 6p lies far down, among the s bands, which pull its lower mark down to −14.3 eV, and can pull its centre too, which comes out at −4.52 eV, so neither is given as a value.", "The remaining notes are on the crystal's structure and ground state.", "The crystal's strongest bonds, judged by their lengths, formed layers before its relaxation, and now form a three-dimensional network."]}, "run_times": {"this_property": ["Our DFT code, r²SCAN+rVV10 single point with density of states (12 atoms, 5×5×5 k-mesh, 12×12×12 k-mesh for the density of states): 32 s on 16 vCPUs (Intel Xeon)."]}}